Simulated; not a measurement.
{"formula": "K2CuGa3Se6", "space_group": "C2/c", "property": "relaxed structure and ground state", "method": {"name": "HSEsol", "program": "dft", "in_general": "The crystal is relaxed with density functional theory in a plane-wave PAW code, using HSEsol, a hybrid of PBEsol with a quarter of exact exchange at short range, with spin. DFT starts from a learned potential's guess (PET-MAD or PET-OMat) where that lies near the starting structure, and from the starting structure too where the guess goes far. A few collinear magnetic orders are tried wherever a moment survives, and the relaxation keeps the starting symmetry unless such an order lowers it. All this is at 0 K, for perfectly ordered crystals, without zero-point energy, spin–orbit coupling, a Hubbard U or long-range dispersion forces. Here r²SCAN relaxes each crystal first and searches its magnetic orders. HSEsol then relaxes it again on a coarser k-mesh, and its energy is corrected to the usual mesh by the change that r²SCAN shows between the two. In HSE06, where we tested it, that leaves an error of about 2 meV per atom in an insulator, and up to 20 in a metal. Where both functionals give a crystal no moments and a gap of over 0.15 eV, and r²SCAN shows that the coarser mesh displaces its structure, that is corrected in the same way.", "caveats": ["HSEsol keeps HSE06's screening length, which HSE06's authors chose partly by its agreement with 13 solids' measured band gaps, and this crystal may have been among them."]}, "structure": {"cell": {"a": 10.962, "b": 10.996, "c": 20.661, "beta": 97.66}, "sites": [["K", "8f", 0.087, 0.1931, 0.081], ["K", "8f", 0.1716, 0.4326, 0.4188], ["Cu", "8f", 0.2506, 0.3131, 0.2501], ["Ga", "4e", 0, 0.0579, 0.25], ["Ga", "4e", 0, 0.5679, 0.25], ["Ga", "8f", 0.0333, 0.1873, 0.8808], ["Ga", "8f", 0.2175, 0.4367, 0.62], ["Se", "8f", 0.0886, 0.2986, 0.5499], ["Se", "8f", 0.1005, 0.4348, 0.1816], ["Se", "8f", 0.1131, 0.0564, 0.6801], ["Se", "8f", 0.1345, 0.1915, 0.3183], ["Se", "8f", 0.1487, 0.3179, 0.8198], ["Se", "8f", 0.1895, 0.0753, 0.9501]], "relaxed_in": "HSEsol", "starting_structure": "a measured one from the Crystallography Open Database", "before_relaxation": {"space_group": "C2/c", "cell": {"a": 11.031, "b": 11.05, "c": 20.808, "beta": 97.71}, "sites": [["K", "8f", 0.0847, 0.1906, 0.0797], ["K", "8f", 0.1667, 0.4371, 0.4196], ["Cu", "8f", 0.2499, 0.3129, 0.2504], ["Ga", "4e", 0, 0.0569, 0.25], ["Ga", "4e", 0, 0.5678, 0.25], ["Ga", "8f", 0.0323, 0.1871, 0.8809], ["Ga", "8f", 0.2174, 0.4381, 0.6202], ["Se", "8f", 0.0854, 0.302, 0.5499], ["Se", "8f", 0.101, 0.4343, 0.1808], ["Se", "8f", 0.1129, 0.0582, 0.6795], ["Se", "8f", 0.1355, 0.1903, 0.3184], ["Se", "8f", 0.1479, 0.3168, 0.8204], ["Se", "8f", 0.1862, 0.0725, 0.9505]]}}, "values": {"volume_Å3_per_atom": 25.71, "density_g_per_cm3": 4.44, "formation_energy_eV_per_atom": -0.947, "band_gap_eV": 2.36, "least_direct_gap_eV": 2.36, "magnetic_order": "none"}, "measured": ["Measured at an unlisted temperature: a = 11.031 Å, b = 11.050 Å, c = 20.808 Å and β = 97.71° (Ma et al., Inorganic Chemistry, 2003; COD 4313156). The relaxed volume is 1.8% smaller. In the measured cell, the relaxed fractional coordinates put every atom within 0.08 Å of its measured place."], "notes_on_the_results": {"notes": ["Relaxed K₂CuGa₃Se₆: space group C2/c, 48 atoms in the primitive cell, 25.71 Å³ per atom, 4.44 g/cm³", "Neighbours: K1 and K2 have 7 Se at 3.31 to 3.65 Å [1 more Se at 4.22 Å]. Cu has 4 Se (2 at 2.41 and 2 at 2.42 Å) [CuSe₄ tetrahedron, angles 106 to 115°]. Ga1, Ga2, Ga3 and Ga4 have 4 Se at 2.38 to 2.42 Å [GaSe₄ tetrahedron, angles 103 to 117°]. Se1 and Se6 have 2 Ga at 2.42 Å (107° apart) and 3 K at 3.31 to 3.65 Å. Se2, Se3, Se4 and Se5 have 2 Ga at 2.38 to 2.40 Å, 1 Cu at 2.41 to 2.42 Å and 2 K at 3.32 to 3.41 Å. The shortest Ga–Ga distance is 3.80 Å, Cu–Ga 3.83 Å, K–K 3.87 Å and K–Cu 3.93 Å.", "Formation energy: −0.947 eV per atom, from bcc K (space group Im-3m), fcc Cu (space group Fm-3m), α-Ga (space group Cmce) and trigonal Se (space group P3_121).", "Magnetism: no moments.", "r²SCAN had relaxed the crystal to 26.34 Å³ per atom.", "Band gap (HSEsol): 2.36 eV, direct, at Γ. On this structure r²SCAN's gap is 1.73 eV, and direct."]}, "run_times": {"this_calculation": ["The learned potential PET-MAD, first guess at the structure, which DFT may not use (48 atoms): 14 s on 4 vCPUs (AMD EPYC).", "r²SCAN single point, 4 runs (48 atoms): from 23 s (9 k-points, spin-polarised) to 31 s (36 k-points) on 16 vCPUs (AMD EPYC), summing to 1.8 min.", "r²SCAN single point, 2 runs (48 atoms, 4 k-points): 21 to 22 s each on 4 vCPUs (AMD EPYC).", "r²SCAN relaxation, 3 runs (48 atoms): from 18 s (4 k-points, 5 steps) to 56 s (36 k-points, 5 steps) on 16 vCPUs (AMD EPYC), summing to 94 s.", "HSEsol relaxation (48 atoms, 4 k-points, 6 steps): 17 min on 32 vCPUs (AMD EPYC).", "HSEsol single point (48 atoms, 4 k-points): 3.6 min on 32 vCPUs (AMD EPYC).", "r²SCAN single point with band energies, 2 runs (48 atoms, 9 k-points): 22 s (bands at 12 k-points) and 41 s (bands at 32 k-points) on 16 vCPUs (AMD EPYC).", "HSEsol single point with band energies (48 atoms, 9 k-points, bands at 1 k-point): 9.6 min on 32 vCPUs (AMD EPYC).", "Together these used 17 vCPU-hours."]}}